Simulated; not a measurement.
{"formula": "Li2PbNpCl8", "space_group": "P-1", "property": "Bader charges", "method": {"name": "r²SCAN+U (U = 1 eV on Np), with Bader's analysis of the density", "program": "our DFT code", "known_error": "In our tests on over 100 crystals, our DFT code's and VASP's mean charges of an element differed by 0.01 e in the median, and by about 0.3 e at most, in perchlorates, where our DFT code's match a calculation with all the electrons."}, "notes": ["Sites are numbered by element in the order of the structure's list, and are given only where an element's atoms differ by 0.05 e or more.", "A Bader charge is not an oxidation state: in a salt it's usually smaller, and in an alloy it also counts how the atoms share the space.", "Our own script averages the atoms' charges, and gives any maximum of the density on a bond between two like atoms of a non-metal or metalloid to those atoms.", "The values leave out spin–orbit coupling.", "The remaining notes are on the crystal's structure and ground state.", "The ground state's moments on neptunium are the spins alone, without the orbital moments that spin–orbit coupling brings. The real moments on neptunium, and their order, may be quite different, or they may vanish.", "r²SCAN+U can choose the wrong magnetic order, or give one to a crystal that really has none."], "caution": "The crystal's structure or ground state is in some doubt; see the notes after the results.", "values": {"mean_charges_e": {"Li": 0.9, "Pb": 1.37, "Np": 2.36, "Cl": -0.69}, "charges_of_unlike_sites_e": {"Cl1": -0.61, "Cl2": -0.69, "Cl3": -0.66, "Cl4": -0.8}, "mean_basin_volumes_Å3": {"Li": 3.8, "Pb": 25.0, "Np": 18.5, "Cl": 35.6}}, "structure": {"cell": {"a": 6.456, "b": 6.687, "c": 8.524, "alpha": 71.95, "beta": 90.04, "gamma": 79.47}, "sites": [["Li", "2i", 0.4601, 0.3612, 0.1752], ["Pb", "1a", 0, 0, 0], ["Np", "1b", 0, 0, 0.5], ["Cl", "2i", 0.1175, 0.2274, 0.6711], ["Cl", "2i", 0.1146, 0.2467, 0.2132], ["Cl", "2i", 0.369, 0.7544, 0.556], ["Cl", "2i", 0.4056, 0.7331, 0.0524]], "relaxed_in": "r²SCAN+U (U = 1 eV on Np)", "starting_structure": "a calculated one from the Alexandria database"}, "ground_state": {"method": "r²SCAN+U", "program": "our DFT code", "energy_above_hull_meV_per_atom": 28, "magnetic_order": "ferromagnetic", "kind_of_order_is_decided_in_this_method": false}, "notes_on_the_results": {"notes": ["The basins leave out 2% of the cell, where the density is under 0.001 electrons per bohr³.", "The remaining notes are on the crystal's structure and ground state.", "The magnetic order is undecided, since the lowest states are too close to rank with confidence."]}, "run_times": {"this_property": ["Our DFT code, r²SCAN+U single point with Bader charges (12 atoms, 120 k-points, spin-polarised): 92 s on 16 vCPUs (Intel Xeon)."]}}